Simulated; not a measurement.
{"material": "amorphous SiO₂/largely crystalline HfO₂ with an oxide layer of 75% Sc and 25% Al", "family": "dipole layers between amorphous silica and largely crystalline hafnia", "design": {"dopant": "Sc", "codopant": "Al", "share": 25}, "added_cations_1e14_per_cm2": {"Al": 1.81, "Sc": 5.44}, "method": "Learned potentials made this structure. NEP89 quenched the two films, and PET-MAD relaxed them, and then, with every mass set to 25 u, melted the middle of the stack at 5000 K, held it at 3200 K for 4.5 ps, cooled it to 1400 K in 9 ps and then to 100 K, and relaxed it. r²SCAN at 500 eV (PAW, Γ point, dipole correction) then relaxed it for up to 12 steps, towards 0.12 eV/Å. Atoms tagged 0 stayed where the potentials put them, and those tagged 2 moved as one body. The undoped stacks' and crystalline oxides' values were calculated beforehand in the DFT code, with the same PAW files. A threshold shift is the vacuum step of a blank, which is the same stack with a layer of HfO₂, less this stack's.", "check_against_measurements": "This method missed its check: for six elements, differences between mean shifts were 0.32 V off, where 0.25 was allowed and predicting no change gives 0.44. That supports a large change's direction, and not its size. The other quantities are unchecked. Measured with Al alone, in other stacks: +40 mV for each 10¹⁴/cm² (Suarez-Segovia et al., IEEE Electron Device Letters), and +0.12 V for 0.56 nm of its oxide (Zheng et al., IEEE Transactions on Electron Devices, 2022). Measured with Sc alone, in other stacks: −0.05 V for a whole film of its oxide, with fixed charge taken out (Adachi et al., ECS Transactions 11(4), 157, 2007).", "limits": "There is no silicon channel, gate metal or fixed charge, and the layer was put at the interface by hand. The potentials have no explicit long-range electrostatics. PET-MAD's energies favour large dipoles more than r²SCAN's do, so it probably exaggerates differences between layers. The slab's free faces can set its gap. The melt's height is fixed by an assumed volume for each oxide, which the added thickness mostly repeats.", "note": "This is one small glass. Its step scatters from glass to glass by 0.6 to 1.2 V, depending on the layer, so only the mean of many is a prediction. A state's shares are as the DFT code divides it among the atoms, and another division would give other shares.", "zero_of_the_shifts": "The blank only adds HfO₂ to HfO₂, which should shift nothing, yet its vacuum step lies 0.26 ± 0.05 V from that of the stack with no layer, for an unknown cause. So the zero of these shifts is unsure by about that much, and those from the blank were mostly more negative than the measured ones. This layer's mean shift is negative from the blank and positive from the stack with no layer, so the calculation doesn't show which way it moves a threshold.", "threshold_shift_of_all_cells_V": {"mean": -0.063, "standard_error": 0.067, "cells": 127, "mean_from_the_stack_with_no_layer": 0.198}, "r2SCAN": {"vacuum_step_hafnia_less_silica_eV": -1.827, "slab_gap_eV": 4.454, "highest_filled_state_shares": {"O": 0.94, "Si": 0.0, "Hf": 0.03, "Sc": 0.03, "Al": 0.0}, "lowest_empty_state_shares": {"O": 0.39, "Si": 0.0, "Hf": 0.5, "Sc": 0.11, "Al": 0.0}, "threshold_shift_V": -0.031, "largest_force_left_eV_per_angstrom": 0.087, "dopants": {"Al": {"effective_coordination_number": 3.93, "oxygen_bond_angstrom": 1.761, "share_of_its_oxygens_on_Si": 0.29, "share_of_its_oxygens_on_Hf": 0.29}, "Sc": {"effective_coordination_number": 4.58, "oxygen_bond_angstrom": 2.049, "share_of_its_oxygens_on_Si": 0.29, "share_of_its_oxygens_on_Hf": 0.58}}, "Si_O_Si_bridges": 44, "oxygens_on_one_Si": 8, "O_O_bonds": 0}, "structure_from_the_learned_potentials": {"cell_angstrom": [10.5, 10.5, 29.0], "elements": "O O Si O Si O O O O O Si Si O O O O O O O Si O O Si O O O O O Si O O O O Si O Si O Si O O Si O O O Si O O O Si O Si Si Si Si Si O O O O O O O O O Si Si Si Si O Si O Si Hf O O O Hf Hf O O O O O O Hf Hf O O O O O O O O O O O O O O O Hf Hf O O Hf Hf O O Hf Hf O O O Hf O O Hf Hf Hf O Hf O O O O O Hf O O Hf Hf O Hf O O O O Hf Hf O O Hf Hf Sc O O O Al Sc O Sc O O Al Sc O O O Sc O Sc O O", "tags": "00010011011110000011101100110101000001010110010010111111110011111000000011221221212122212111122122222211211112222122112211212112221121111212111211111111111111111111", "positions_angstrom": [[3.497, 2.172, 6.402], [4.709, 10.22, 8.729], [0.591, 2.062, 8.764], [7.484, 2.566, 9.56], [2.102, 1.363, 6.412], [1.678, 7.81, 5.304], [0.687, 2.015, 10.401], [4.999, 5.521, 13.305], [9.574, 1.588, 8.42], [8.552, 0.282, 10.498], [6.902, 4.037, 9.903], [9.454, 5.112, 11.586], [5.487, 3.887, 10.668], [1.025, 2.388, 5.747], [9.637, 4.157, 6.495], [4.038, 8.484, 5.956], [7.383, 0.137, 8.371], [5.687, 0.768, 6.562], [4.526, 6.854, 11.057], [3.856, 3.74, 10.58], [10.176, 6.003, 10.434], [10.448, 8.305, 9.037], [4.546, 1.095, 9.722], [8.003, 4.655, 10.932], [1.365, 6.654, 7.685], [8.922, 6.267, 8.116], [8.205, 7.669, 10.343], [2.304, 7.545, 9.919], [2.509, 8.99, 6.062], [8.963, 9.496, 12.736], [2.26, 10.498, 5.537], [3.406, 2.124, 10.397], [4.19, 7.248, 8.333], [8.236, 1.189, 9.239], [9.948, 6.637, 5.769], [6.011, 10.142, 7.703], [7.526, 5.428, 6.075], [3.636, 6.617, 9.737], [5.747, 3.474, 6.477], [4.745, 0.093, 13.254], [4.978, 2.168, 7.016], [9.154, 6.024, 12.933], [10.444, 3.909, 12.032], [4.911, 2.234, 8.66], [9.001, 5.64, 6.624], [6.32, 7.719, 12.796], [5.216, 6.1, 6.437], [1.629, 1.094, 7.96], [0.415, 2.354, 11.985], [0.963, 3.523, 8.124], [4.078, 9.449, 14.21], [9.394, 7.09, 9.452], [5.643, 1.201, 12.562], [4.36, 4.02, 13.322], [4.898, 7.024, 12.644], [3.377, 4.979, 9.612], [5.194, 9.153, 15.372], [3.301, 4.032, 12.078], [6.573, 4.87, 8.53], [2.074, 9.091, 7.615], [7.238, 0.912, 12.907], [5.565, 0.879, 10.96], [9.551, 1.559, 12.508], [5.353, 2.708, 13.069], [8.571, 0.349, 12.057], [6.244, 4.941, 6.923], [4.938, 7.596, 6.965], [1.471, 7.997, 8.61], [6.199, 8.6, 7.237], [1.042, 6.544, 6.086], [1.518, 5.007, 5.802], [0.704, 3.779, 6.522], [9.62, 8.971, 19.494], [6.194, 5.046, 18.209], [6.308, 6.467, 21.881], [9.808, 3.944, 21.691], [6.41, 3.581, 19.581], [8.057, 5.352, 22.173], [8.053, 9.231, 23.627], [8.023, 10.34, 19.906], [6.307, 3.943, 21.689], [1.226, 5.076, 19.914], [2.807, 6.466, 21.882], [2.716, 10.136, 14.726], [4.556, 5.353, 22.173], [1.056, 0.104, 22.159], [8.06, 6.792, 23.693], [6.266, 2.176, 18.008], [9.806, 1.224, 21.873], [1.117, 2.53, 19.781], [6.148, 7.554, 17.814], [10.096, 10.346, 17.931], [4.429, 5.117, 20.069], [4.554, 9.232, 23.63], [4.557, 6.791, 23.696], [2.89, 7.453, 17.938], [6.304, 9.195, 21.677], [4.555, 3.978, 23.642], [9.807, 6.469, 21.871], [4.555, 1.536, 23.687], [9.807, 9.198, 21.675], [6.308, 7.942, 23.263], [4.545, 6.334, 18.454], [4.624, 10.33, 20.056], [2.807, 9.193, 21.676], [7.912, 6.269, 18.263], [9.847, 3.814, 19.568], [4.597, 2.538, 19.905], [6.179, 10.128, 17.978], [1.056, 5.352, 22.172], [9.807, 7.94, 23.258], [1.058, 3.978, 23.644], [1.056, 1.536, 23.69], [4.529, 7.815, 19.835], [2.807, 7.941, 23.264], [2.806, 1.219, 21.871], [3.002, 2.346, 17.959], [4.614, 1.067, 18.491], [9.807, 2.685, 23.271], [6.306, 2.685, 23.269], [3.013, 4.952, 17.868], [1.169, 1.104, 18.366], [8.055, 3.978, 23.645], [8.184, 2.555, 19.642], [2.805, 3.942, 21.688], [0.795, 7.826, 19.215], [9.148, 2.917, 15.149], [4.555, 0.103, 22.157], [1.052, 6.791, 23.693], [6.306, 1.219, 21.875], [6.884, 8.89, 16.32], [2.846, 3.72, 19.625], [8.056, 1.536, 23.691], [2.665, 8.855, 19.485], [1.058, 10.296, 20.015], [8.029, 5.011, 20.029], [7.966, 7.71, 19.913], [1.055, 9.231, 23.629], [1.156, 6.237, 17.817], [8.056, 0.106, 22.158], [8.061, 5.76, 16.343], [9.981, 2.51, 17.848], [6.303, 8.888, 19.612], [2.806, 2.685, 23.267], [8.743, 1.158, 14.616], [0.892, 4.595, 16.339], [3.72, 3.788, 14.762], [9.806, 5.442, 18.326], [10.429, 3.113, 16.248], [8.145, 7.758, 12.305], [0.322, 7.276, 16.25], [8.003, 1.093, 18.196], [2.833, 10.333, 18.123], [7.97, 0.132, 16.17], [1.485, 0.854, 14.544], [2.682, 3.593, 16.313], [3.835, 8.038, 13.397], [1.366, 1.995, 15.982], [10.426, 0.102, 14.907], [9.324, 6.303, 15.105], [8.401, 8.134, 15.067], [9.898, 9.116, 16.181], [1.48, 1.85, 13.074], [8.646, 8.306, 17.678]]}, "structure_after_r2SCAN": {"cell_angstrom": [10.5, 10.5, 29.0], "elements": "O O Si O Si O O O O O Si Si O O O O O O O Si O O Si O O O O O Si O O O O Si O Si O Si O O Si O O O Si O O O Si O Si Si Si Si Si O O O O O O O O O Si Si Si Si O Si O Si Hf O O O Hf Hf O O O O O O Hf Hf O O O O O O O O O O O O O O O Hf Hf O O Hf Hf O O Hf Hf O O O Hf O O Hf Hf Hf O Hf O O O O O Hf O O Hf Hf O Hf O O O O Hf Hf O O Hf Hf Sc O O O Al Sc O Sc O O Al Sc O O O Sc O Sc O O", "tags": "00010011011110000011101100110101000001010110010010111111110011111000000011221221212122212111122122222211211112222122112211212112221121111212111211111111111111111111", "positions_angstrom": [[3.497, 2.172, 6.402], [4.709, 10.22, 8.729], [0.591, 2.062, 8.764], [7.461, 2.539, 9.586], [2.102, 1.363, 6.412], [1.678, 7.81, 5.304], [0.706, 1.973, 10.387], [5.029, 5.487, 13.276], [9.574, 1.588, 8.42], [8.567, 0.233, 10.465], [6.897, 4.028, 9.9], [9.501, 5.059, 11.533], [5.482, 3.89, 10.67], [1.025, 2.388, 5.747], [9.637, 4.157, 6.495], [4.038, 8.484, 5.956], [7.383, 0.137, 8.371], [5.687, 0.768, 6.562], [4.564, 6.817, 11.014], [3.849, 3.74, 10.566], [10.24, 5.919, 10.37], [10.448, 8.305, 9.037], [4.522, 1.093, 9.709], [8.034, 4.622, 10.903], [1.365, 6.654, 7.685], [8.922, 6.267, 8.116], [8.318, 7.614, 10.474], [2.312, 7.546, 9.919], [2.509, 8.99, 6.062], [8.842, 9.581, 12.839], [2.26, 10.498, 5.537], [3.39, 2.13, 10.38], [4.19, 7.248, 8.333], [8.236, 1.189, 9.239], [9.948, 6.637, 5.769], [6.011, 10.142, 7.703], [7.526, 5.428, 6.075], [3.632, 6.604, 9.72], [5.747, 3.474, 6.477], [4.801, 0.037, 13.307], [4.978, 2.168, 7.016], [9.217, 5.948, 12.893], [10.49, 3.86, 12.013], [4.911, 2.234, 8.66], [9.001, 5.64, 6.624], [6.339, 7.685, 12.787], [5.216, 6.1, 6.437], [1.629, 1.094, 7.96], [0.43, 2.296, 11.966], [0.963, 3.523, 8.124], [4.104, 9.343, 14.174], [9.431, 7.058, 9.47], [5.604, 1.181, 12.556], [4.338, 4.011, 13.3], [4.93, 6.976, 12.593], [3.364, 4.972, 9.594], [5.189, 8.962, 15.336], [3.279, 4.044, 12.059], [6.573, 4.87, 8.53], [2.074, 9.091, 7.615], [7.213, 0.983, 12.835], [5.498, 0.837, 10.966], [9.555, 1.534, 12.466], [5.279, 2.673, 13.061], [8.524, 0.38, 12.012], [6.244, 4.941, 6.923], [4.938, 7.596, 6.965], [1.471, 7.997, 8.61], [6.199, 8.6, 7.237], [1.042, 6.544, 6.086], [1.518, 5.007, 5.802], [0.704, 3.779, 6.522], [9.591, 8.644, 19.402], [6.168, 4.729, 18.116], [6.277, 6.103, 21.786], [9.777, 3.58, 21.596], [6.371, 3.251, 19.478], [8.027, 4.988, 22.078], [8.023, 8.867, 23.532], [7.988, 9.998, 19.833], [6.277, 3.579, 21.595], [1.191, 4.736, 19.836], [2.776, 6.102, 21.788], [2.733, 10.006, 14.683], [4.526, 4.989, 22.078], [1.025, -0.26, 22.064], [8.03, 6.428, 23.598], [6.217, 1.858, 17.91], [9.776, 0.86, 21.778], [1.096, 2.193, 19.728], [6.114, 7.241, 17.71], [10.053, 10.056, 17.865], [4.413, 4.761, 19.968], [4.524, 8.868, 23.536], [4.526, 6.427, 23.602], [2.873, 7.158, 17.871], [6.274, 8.831, 21.583], [4.525, 3.614, 23.548], [9.777, 6.105, 21.776], [4.524, 1.172, 23.593], [9.777, 8.834, 21.581], [6.277, 7.578, 23.169], [4.52, 6.019, 18.375], [4.572, 9.972, 19.944], [2.776, 8.829, 21.582], [7.879, 5.942, 18.159], [9.814, 3.495, 19.478], [4.56, 2.182, 19.823], [6.182, 9.814, 17.898], [1.025, 4.988, 22.077], [9.777, 7.576, 23.164], [1.027, 3.614, 23.549], [1.026, 1.172, 23.595], [4.523, 7.464, 19.764], [2.776, 7.577, 23.169], [2.775, 0.855, 21.777], [2.967, 2.049, 17.866], [4.573, 0.749, 18.398], [9.776, 2.321, 23.176], [6.276, 2.321, 23.175], [2.955, 4.663, 17.798], [1.138, 0.803, 18.297], [8.025, 3.614, 23.551], [8.15, 2.218, 19.525], [2.774, 3.578, 21.593], [0.768, 7.512, 19.145], [9.096, 2.63, 15.11], [4.524, -0.261, 22.063], [1.021, 6.427, 23.599], [6.276, 0.855, 21.78], [6.89, 8.568, 16.228], [2.815, 3.39, 19.535], [8.026, 1.172, 23.597], [2.658, 8.552, 19.396], [1.038, 9.967, 19.926], [7.993, 4.66, 19.933], [7.945, 7.369, 19.808], [1.025, 8.867, 23.535], [1.126, 5.956, 17.744], [8.026, -0.258, 22.063], [8.049, 5.514, 16.238], [10.008, 2.239, 17.774], [6.284, 8.552, 19.518], [2.776, 2.321, 23.173], [8.724, 0.864, 14.559], [0.824, 4.362, 16.228], [3.693, 3.801, 14.742], [9.778, 5.146, 18.259], [10.39, 2.858, 16.172], [8.202, 7.735, 12.45], [0.313, 7.032, 16.202], [7.948, 0.74, 18.113], [2.795, 10.029, 18.03], [7.973, -0.192, 16.097], [1.466, 0.672, 14.465], [2.636, 3.361, 16.232], [3.835, 7.976, 13.31], [1.341, 1.786, 15.89], [10.45, -0.136, 14.864], [9.383, 6.014, 15.042], [8.442, 7.868, 14.924], [9.89, 8.862, 16.094], [1.484, 1.722, 13.035], [8.603, 8.022, 17.579]]}, "run_times": ["melt and quench of 2 cells with the learned potential PET-MAD, 64 runs (164 atoms): 2,057 to 5,938 s each on 4 vCPUs (AMD EPYC, Intel Xeon).", "r²SCAN relaxation, 128 runs (164 atoms): 103 to 852 s each on 16 vCPUs (AMD EPYC, Intel Xeon).", "HSE06 single point, 4 runs (164 atoms): 403 to 654 s each on 16 vCPUs (AMD EPYC)."]}